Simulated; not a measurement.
{"formula": "Ba2Ti6O11N2", "space_group": "Cm", "property": "Seebeck coefficient against doping and temperature", "of": {"carriers": "holes"}, "method": {"name": "Boltzmann equation at a constant relaxation time, on r²SCAN's bands with spin–orbit coupling", "program": "The DFT code and BoltzTraP2 26.3.1", "known_error": "In our only tests with gaps over 1 eV in r²SCAN, on three oxides and TiCoSb, whose gaps reach 2.2 eV, it fell short of all 14 measured coefficients, typically by a third. Our checks add no k-points between the lines that a note describes, so a value can occasionally be off by several times what they show, above all where many bands cross near an edge, as in a supercell."}, "notes": ["Each mass is that of one parabolic band with as many holes and the same conductivity or Seebeck coefficient.", "While one sign of carrier conducts, the coefficient depends on how the relaxation time changes with energy, and not on its length. The second set of values has scattering in proportion to the density of states, which in doped crystals missed measurements by more, nearly always falling short, and sometimes had the wrong sign.", "The highest power factor is sought among the dopings of 10¹⁷ to 10²¹ per cm³ that give the coefficient the carriers' own sign, and leave the Fermi level within 0.5 eV of the gap.", "Doping only moves the Fermi level in the static crystal's bands, which is crude at 10²¹ per cm³. Phonon drag and polarons are left out, and whether the crystal can be so doped or so heated isn't calculated.", "The remaining notes are on the crystal's structure and ground state.", "The gap in r²SCAN is typically 20 to 30% too narrow, by our tests."], "caution": "Some of these results are doubtful; see the notes after them.", "values": {"net_doping_per_cm3": [1e+18, 1e+19, 1e+20, 1e+21], "seebeck_coefficient_microvolt_per_K": {"300 K": [699, 501, 302, 96], "600 K": [734, 536, 337, 130], "900 K": [755, 557, 358, 154]}, "seebeck_coefficient_with_scattering_by_density_of_states_microvolt_per_K": {"300 K": [764, 566, 369, 168], "600 K": [772, 574, 373, 151], "900 K": [765, 566, 366, 147]}, "seebeck_coefficient_by_axis_microvolt_per_K": {"best conducting": {"300 K": [701, 502, 303, 97], "600 K": [735, 536, 337, 130], "900 K": [755, 556, 357, 153]}, "second": {"300 K": [648, 450, 248, 21], "600 K": [682, 483, 283, 79], "900 K": [721, 523, 325, 149]}, "third": {"300 K": [660, 461, 261, 51], "600 K": [806, 608, 414, 262], "900 K": [877, 678, 480, 270]}}, "conductivity_over_relaxation_time_1e18_per_ohm_m_s": {"300 K": [0.012, 0.12, 1.2, 9.9], "600 K": [0.0099, 0.099, 0.98, 8.9], "900 K": [0.0088, 0.088, 0.87, 8.1]}, "conductivity_over_relaxation_time_by_axis_1e18_per_ohm_m_s": {"best conducting": {"300 K": [0.035, 0.35, 3.4, 29], "600 K": [0.029, 0.29, 2.9, 26], "900 K": [0.026, 0.26, 2.6, 24]}, "second": {"300 K": [0.00096, 0.0096, 0.091, 0.48], "600 K": [0.00052, 0.0052, 0.05, 0.32], "900 K": [0.00037, 0.0037, 0.036, 0.28]}, "third": {"300 K": [0.00013, 0.0013, 0.013, 0.072], "600 K": [0.00011, 0.0011, 0.011, 0.11], "900 K": [0.00016, 0.0016, 0.016, 0.19]}}, "fermi_level_below_the_valence_band_top_eV": {"300 K": [-0.16, -0.1, -0.04, 0.04], "600 K": [-0.36, -0.24, -0.12, 0.03], "900 K": [-0.57, -0.39, -0.21, 0.0]}, "conductivity_mass_in_electron_masses": {"300 K": [2.4, 2.4, 2.4, 2.9], "600 K": [2.8, 2.9, 2.9, 3.1], "900 K": [3.2, 3.2, 3.2, 3.5]}, "seebeck_mass_in_electron_masses": {"300 K": [4.9, 4.9, 4.8, 3.4], "600 K": [3.2, 3.2, 3.2, 2.5], "900 K": [2.5, 2.5, 2.5, 2.1]}, "highest_power_factor_over_relaxation_time_1e10_W_per_m_K2_s": {"300 K": 14, "600 K": 18, "900 K": 20}, "doping_at_that_power_factor_per_cm3": {"300 K": 4e+20, "600 K": 5e+20, "900 K": 7e+20}, "seebeck_coefficient_at_that_power_factor_microvolt_per_K": {"300 K": 190, "600 K": 191, "900 K": 192}, "gap_of_these_bands_eV": 2.18}, "structure": {"cell": {"a": 15.221, "b": 3.918, "c": 9.153, "beta": 98.54}, "sites": [["Ba", "2a", 0, 0, 0], ["Ba", "2a", 0.1007, 0, 0.5428], ["Ti", "2a", 0.3035, 0, 0.9874], ["Ti", "2a", 0.3852, 0, 0.3248], ["Ti", "2a", 0.4328, 0, 0.6761], ["Ti", "2a", 0.6764, 0, 0.8675], ["Ti", "2a", 0.7252, 0, 0.1939], ["Ti", "2a", 0.7892, 0, 0.532], ["O", "2a", 0.2544, 0, 0.1976], ["O", "2a", 0.3127, 0, 0.5251], ["O", "2a", 0.3874, 0, 0.8526], ["O", "2a", 0.427, 0, 0.1545], ["O", "2a", 0.4799, 0, 0.4708], ["O", "2a", 0.5491, 0, 0.7625], ["O", "2a", 0.6231, 0, 0.0645], ["O", "2a", 0.687, 0, 0.3836], ["O", "2a", 0.7191, 0, 0.6717], ["O", "2a", 0.8534, 0, 0.3375], ["O", "2a", 0.9146, 0, 0.6504], ["N", "2a", 0.19, 0, 0.8693], ["N", "2a", 0.79, 0, 0.0114]], "relaxed_in": "r²SCAN", "starting_structure": "a calculated one from the Materials Project"}, "ground_state": {"method": "r²SCAN", "program": "dft", "energy_above_hull_meV_per_atom": 17, "magnetic_order": "none"}, "notes_on_the_results": {"notes": ["The bands have a gap of 2.18 eV, against a gap of 2.19 eV without spin–orbit coupling.", "Within 0.3 eV of their top, the valence bands have maxima at a point near k = (0, 0.08, 0.5) (2 valleys, in one spin–orbit branch), at a point near k = (0.99, 0.07, −0.5) (2 valleys, in one spin–orbit branch, 0.01 eV lower) and at the zone-boundary point k = (1, 0, −0.5) (one valley, 0.17 eV lower). Here k is in the reciprocal axes of the conventional cell. Valleys with a barrier of under 15 meV between them count as one. Where the coupling parts the spins, a valley that is named for a point may lie beside it. Where two bands cross, the interpolation can make the crossing look like a valley.", "The sums count the calculated bands' states within 1.2 eV of the band edges, with BoltzTraP2's limit on the Fermi function's argument (fd._FD_XMAX) set to 60. For the second set, our script finds the mean squared velocity at each energy in bins of 0.005 meV, on up to eight randomly shifted k-meshes.", "BoltzTraP2 interpolated the bands from 674 k-points that symmetry leaves distinct, and misses further points near the edges by about 1 meV. The crystal's lattice planes lie up to 9.1 Å apart, so each k-point near a band edge was put on a line of 12 across the zone, at right angles to those planes. As a check, the sums were repeated with lines of half as many, and with a Fourier series that is smoother from one line to the next, each time with other random shifts. That changes the given tables of Seebeck coefficients and conductivities by 1% or less, with a coefficient's size taken as at least 86 μV/K and at most 500.", "The values without an axis are for grains of all orientations side by side. In so low a symmetry the axes are the conductivity's principal ones, which are found anew at each doping and temperature. It can conduct under 5% as well along the second and along the third as it does at best, so the coefficient there is of little use."]}, "run_times": {"this_property": ["r²SCAN+SOC single point with band energies, 3 runs (21 atoms, 36 k-points): from 44 s (bands at 43 k-points) to 1.7 min (bands at 120 k-points) on 16 vCPUs (AMD EPYC), summing to 3.9 min.", "r²SCAN+SOC single point with band energies, 2 runs (21 atoms, 36 k-points, bands at 212 k-points): 5.0 to 6.4 min each on 16 vCPUs (Intel Xeon).", "BoltzTraP2, band interpolation and Boltzmann transport, 3 runs (21 atoms, 28 bands): from 57 s (674 irreducible k-points) to 77 s (464 irreducible k-points) on 4 vCPUs (AMD EPYC), summing to 3.4 min.", "BoltzTraP2, band interpolation and search for valleys (21 atoms, 28 bands, 256 irreducible k-points): 3 s on 4 vCPUs (Intel Xeon).", "Together these used 4.3 vCPU-hours."]}}